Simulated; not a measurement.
{"formula": "CsRb(BH4)2", "space_group": "P-3m1", "property": "relaxed structure and formation energy", "method": {"name": "r²SCAN", "program": "dft", "known_error": "On compounds other than oxides and halides in our tests, it missed measured formation enthalpies by 0.06 eV per atom and volumes by 1.6% on average. Its competing phases and elements may have used any of our builds. Put on one zero, their energies agreed within 0.13 meV per atom in nine of ten, but about one magnetic run in fifty ended in another state."}, "notes": ["A learned potential took the relaxation's first steps, and DFT finished it. No distortion of lower symmetry was looked for, except any that an order of spins or orbitals brings, so the crystal may be unstable against one.", "The hull is built from a list of measured and predicted phases of these elements, in the same method. Most of those were relaxed by a learned potential and then loosely by DFT, which in a few left the potential's cell as it was.", "The formation energy leaves out zero-point energy, which matters with so much hydrogen.", "A label such as H1 counts that element's sites, in the structure's order.", "The formation energy is relative to bcc Cs, bcc Rb, α-rhombohedral B and H₂ molecules.", "Our list of phases has no other structure of this formula, so none was compared.", "The gap in r²SCAN is typically 20 to 30% too narrow, by our tests."], "values": {"formation_energy_eV_per_atom": -0.451, "energy_above_hull_meV_per_atom": 6, "cohesive_energy_eV_per_atom": 3.16, "band_gap_eV": 6.7, "gap_is_direct": false, "least_direct_gap_eV": 6.74, "density_g_per_cm3": 2.38, "volume_Å3_per_atom": 14.45, "magnetic_order": "none", "dimensions_of_bonding": 3, "is_polar": false, "nearest_neighbours_Å": {"B–H": 1.22, "Cs–H": 2.97, "Rb–H": 2.98}, "neighbours": {"Cs": "18 H (6 at 2.97 and 12 at 3.49 Å)", "Rb": "12 H at 2.98 Å", "B": "4 H (1 at 1.22 and 3 at 1.23 Å)", "H1": "1 B at 1.22 Å and 3 Cs at 2.97 Å", "H2": "1 B at 1.23 Å, 2 Rb at 2.98 Å and 2 Cs at 3.49 Å"}, "shortest_distances_of_other_pairs_Å": {"Cs–B": 3.52}, "lowest_mixture_of_other_formulas": [{"formula": "CsBH4", "space_group": "F-43m", "share_of_atoms": 0.5, "formation_energy_eV_per_atom": -0.46, "structure_is_from": "the Materials Project"}, {"formula": "RbBH4", "space_group": "P4_2/nmc", "share_of_atoms": 0.5, "formation_energy_eV_per_atom": -0.454, "structure_is_by_analogy": true}], "energy_above_that_mixture_meV_per_atom": 6}, "structure": {"cell": {"a": 4.928, "c": 8.243}, "sites": [["Cs", "1a", 0, 0, 0], ["Rb", "1b", 0, 0, 0.5], ["B", "2d", "1/3", "2/3", 0.2519], ["H", "2d", "1/3", "2/3", 0.1035], ["H", "6i", 0.4696, 0.5304, 0.299]], "relaxed_in": "r²SCAN", "before_relaxation": {"source": "a calculated one from the Alexandria database", "space_group": "P-3m1", "cell": {"a": 4.919, "c": 8.419}, "sites": [["Cs", "1a", 0, 0, 0], ["Rb", "1b", 0, 0, 0.5], ["B", "2d", "1/3", "2/3", 0.2531], ["H", "2d", "1/3", "2/3", 0.1072], ["H", "6i", 0.4703, 0.5297, 0.3005]]}}, "notes_on_the_results": {"notes": ["No moments survive from a start with parallel spins.", "The band gap is indirect, from Γ to M. The least direct gap lies at M."]}, "run_times": {"relaxation_and_ground_state": ["The learned potential PET-MAD, first guess at the structure, which DFT may not use (12 atoms): 19 s on 4 vCPUs (Intel Xeon).", "r²SCAN single point, 2 runs (12 atoms): 9 s (75 k-points, spin-polarised) and 10 s (288 k-points) on 4 vCPUs (Intel Xeon).", "r²SCAN relaxation (12 atoms, 75 k-points, 4 steps): 10 s on 4 vCPUs (Intel Xeon).", "r²SCAN single point with band energies, 3 runs (12 atoms, 75 k-points): from 8 s (bands at 27 k-points) to 11 s (bands at 68 k-points) on 4 vCPUs (Intel Xeon), summing to 27 s.", "Together these used 5.0 vCPU-minutes."]}}